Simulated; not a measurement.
{"formula": "YSc2Sn", "space_group": "Cmcm", "property": "a calculation that gave no result", "of": {"calculation": "magnetocrystalline anisotropy", "settings": {"functional": "r2SCAN", "self-consistent": false}}, "method": {"name": "magnetocrystalline anisotropy, for the crystal as relaxed in r²SCAN", "program": "dft"}, "notes": ["The remaining notes are on the crystal's structure and ground state.", "r²SCAN can give a metal moments that are too large, or that the real one lacks, and can choose the wrong order."], "structure": {"cell": {"a": 4.401, "b": 21.272, "c": 4.495}, "sites": [["Y", "4c", 0, 0.1898, 0.25], ["Sc", "4c", 0, 0.56, 0.25], ["Sc", "4c", 0, 0.945, 0.25], ["Sn", "4c", 0, 0.3401, 0.25]], "relaxed_in": "r²SCAN", "starting_structure": "a calculated one from the Alexandria database"}, "ground_state": {"method": "r²SCAN", "program": "dft", "energy_above_hull_meV_per_atom": 23, "magnetic_order": "antiferromagnetic"}, "notes_on_the_results": {"notes": ["The anisotropy is not settled, since the spins' response to spin–orbit coupling could not be solved."]}, "run_times": {"this_calculation": ["r²SCAN single point with force-theorem magnetic anisotropy, stopped by an error (16 atoms, 108 k-points, spin-polarised): 1.7 min on 16 vCPUs (AMD EPYC)."]}}